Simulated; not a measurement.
{"formula": "Li2CuPdF6", "space_group": "P1", "property": "magnetic ground state among collinear orders", "method": {"name": "r²SCAN", "program": "dft", "known_error": "On insulators without a U in our tests, it told rightly whether a magnet has a net moment or is an antiferromagnet in 124 of 135, missed measured ordered moments by 0.4 μB on average, and gave an order to 9 of 22 that really have none. Its competing phases and elements may have used any of our builds. Put on one zero, their energies agreed within 0.13 meV per atom in nine of ten, but about one magnetic run in fifty ended in another state."}, "notes": ["The moments are spins alone, and a site's is that within a sphere whose radius is about 0.4 of its atom's shortest bond.", "A label such as F2 counts that element's sites, in the structure's order."], "caution": "Some of these results are doubtful; see the notes after them.", "structure": {"cell": {"a": 5.082, "b": 5.159, "c": 5.418, "alpha": 115.2, "beta": 90.15, "gamma": 117.23}, "sites": [["Li", "1a", 0, 0, 0], ["Li", "1a", 0.4832, 0.0201, 0.5045], ["Cu", "1a", 0.7732, 0.5737, 0.3782], ["Pd", "1a", 0.2746, 0.5703, 0.88], ["F", "1a", 0.0127, 0.4162, 0.1569], ["F", "1a", 0.1857, 0.0668, 0.6869], ["F", "1a", 0.355, 0.0573, 0.1796], ["F", "1a", 0.5619, 0.7572, 0.6284], ["F", "1a", 0.7008, 0.7477, 0.1534], ["F", "1a", 0.8486, 0.4363, 0.6375]], "relaxed_in": "r²SCAN", "starting_structure": "a calculated one from the Alexandria database"}, "values": {"magnetic_order": "antiferromagnetic", "kind_of_order_is_decided_in_this_method": true, "net_moment_μB_per_formula_unit": 0.0, "site_moments_μB": {"Cu": [0.75, -0.75], "Pd": [1.37, -1.37], "F2": [0.07, -0.07], "F3": [0.07, -0.07]}, "list_of_orders_from_another_structure_or_filling": [{"order": "the ground state's order (spins opposed in 2/3 of the Cu–Pd pairs at 3.78 Å, 2/3 at 3.82 Å and 2/3 of the Cu–Cu pairs at 5.58 Å)", "energy_meV_per_magnetic_atom": -72}, {"order": "spins opposed in 2/3 of the Cu–Pd pairs at 3.78 Å, 2/3 at 3.82 Å and 1/3 of the Cu–Cu pairs at 5.58 Å", "energy_meV_per_magnetic_atom": -70}, {"order": "spins opposed in 1/3 of the Cu–Pd pairs at 3.78 Å, 1/3 at 3.82 Å and 2/3 of the Cu–Cu pairs at 5.58 Å", "energy_meV_per_magnetic_atom": -70}, {"order": "Cu opposed to Pd (spins opposed in all of the Cu–Pd pairs at 3.78 Å, all at 3.82 Å and none of the Cu–Cu pairs at 5.58 Å)", "energy_meV_per_magnetic_atom": -34}, {"order": "parallel spins", "energy_meV_per_magnetic_atom": 0}]}, "ground_state": {"method": "r²SCAN", "program": "dft", "energy_above_hull_meV_per_atom": 29}, "notes_on_the_results": {"notes": ["By their coarse meshes of k-points, the list's energies can be several meV off.", "The runs in the list of orders had another structure, spin state or filling of the orbitals than the ground state, so their energies don't measure the coupling of its spins.", "The crystal's relaxation began in space group R3 with 10 atoms in the primitive cell, and didn't keep that symmetry.", "Spins are opposed in all of the Cu–Pd pairs at 3.69 Å and in all at 3.72 Å. The spins form alternating (0 1 −2) layers, 2.7 Å apart.", "This is the lowest state found from 15 collinear starts. The list's distances and energies, per Cu or Pd atom, are from rougher runs with fewer k-points, on the structure to which parallel spins first relaxed. With the two compared states relaxed and with the full k-points, this state lies 41 meV per Cu or Pd atom below parallel spins. The list leaves out further states, from −64 up. In the list, the states at −34 and 0 are metals.", "Parallel spins gain 145 meV per Cu or Pd atom on leaving the crystal's symmetry, under which the electrons share a degenerate level's orbitals equally. That comes from filling some of those orbitals rather than others, together with the distortion, and mostly from the filling if the atoms hardly move. The comparison of the orders allows for it.", "Without a U, the gap in r²SCAN of a compound with moments on an open d shell can be several times too narrow."]}}